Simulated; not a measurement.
{"formula": "LaZr2Rh2", "space_group": "I4/mmm", "property": "plasma frequency and Fermi velocity", "method": {"name": "r²SCAN", "program": "The DFT code and BoltzTraP2 26.3.1", "known_error": "In our tests on 28 metals, its plasma frequencies missed the measured ones by 13% in the median and were mostly too high, most of all in the magnets Fe and FeSn, at 1.7 and 2.6 times the measured."}, "notes": ["BoltzTraP2 interpolated the bands from 2767 irreducible k-points. The sums over the Fermi surface are at 300 K, without spin–orbit coupling. The plasma frequency is Drude's, unscreened. All electrons are taken to have one mean free path λ, which isn't calculated. Correlations that make electrons heavier are left out."], "structure": {"cell": {"a": 4.569, "c": 10.866}, "sites": [["La", "2a", 0, 0, 0], ["Zr", "4d", 0, 0.5, 0.25], ["Rh", "4e", 0, 0, 0.3777]], "relaxed_in": "r²SCAN", "starting_structure": "a calculated one from the Alexandria database"}, "values": {"plasma_frequency_eV": 3.45, "rms_fermi_velocity_1e5_m_per_s": 3.97, "resistivity_times_mean_free_path_1e-16_ohm_m2": 17.2, "lowest_plasma_frequency_eV": 2.75, "highest_plasma_frequency_eV": 3.75, "resistivity_times_mean_free_path_along_best_axis_1e-16_ohm_m2": 14.9, "resistivity_times_mean_free_path_along_worst_axis_1e-16_ohm_m2": 24.7}, "ground_state": {"method": "r²SCAN", "program": "dft", "energy_above_hull_meV_per_atom": 52, "magnetic_order": "none"}, "notes_on_the_results": {"notes": ["The plasma frequency is 3.75 eV in the ab plane and 2.75 along c, with a root mean square of 3.45. On their own k-mesh, these sums have 0.65 states per eV and atom at the Fermi level.", "The resistivity times λ is 14.9 × 10⁻¹⁶ Ω m² in the ab plane and 24.7 along c, with a harmonic mean of 17.2."]}, "run_times": {"this_property": ["r²SCAN single point with band energies, 6 runs (5 atoms, 400 k-points): from 11 s (bands at 66 k-points) to 27 s (bands at 320 k-points) on 4 vCPUs (AMD EPYC), summing to 2.1 min.", "r²SCAN single point with band energies, 4 runs (5 atoms, 400 k-points): from 8 s (bands at 399 k-points) to 13 s (bands at 1,383 k-points) on 16 vCPUs (AMD EPYC), summing to 46 s.", "BoltzTraP2, band interpolation and Boltzmann transport, 5 runs (5 atoms, 5 bands): from 5 s (66 irreducible k-points) to 67 s (2,767 irreducible k-points) on 4 vCPUs (AMD EPYC), summing to 97 s.", "Together these used 27 vCPU-minutes."]}}